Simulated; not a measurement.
{"subject": "Diffusion of one Ni adatom at a close-packed step of W(110)", "series": ["Adatoms at a close-packed step of W(110), in which the adatom changes", "Ni adatoms at a close-packed step of metals' bcc (110) faces, in which the substrate's metal changes"], "substrate": "The cell has W₈₀ and one adatom, in 10.95 × 11.83 Å at 90°, and is 24.8 Å high. It was cut from the bcc crystal (a = 3.162 Å in r²SCAN+rVV10), with close-packed rows along x, and its lowest 40 atoms are held. The slab is the vicinal (5 4 1) face, whose straight steps have no kinks and lie only four or five rows apart. The clean slab was relaxed in each semilocal method, also from one random shake, which found nothing lower by over 0.02 eV. No other reconstruction was tried, whatever the real face does.", "method": {"r²SCAN+rVV10": "Plane-wave PAW in the DFT code, with a cutoff of 510 eV (the middle of a smooth one), 3 × 3 k-points centred on Γ, Gaussian smearing of 0.15 eV extrapolated to zero, and a dipole correction. Spin is collinear, with a free moment. Each site and saddle is converged to 0.03 eV/Å on DFT's own forces, and each saddle's DFT curvature along its path is negative or nearly zero, unless a doubt says otherwise. Forces had an SCF tolerance of 1e-6 eV an atom, which is looser than the default. Each energy had the default, and the program's search for lower electronic states. In a magnetic slab that search keeps the order of the slab's moments.", "PBEsol": "Converged in the same way at its own lattice constant (-0.2%), with a cutoff of 420 eV. Its points began at r²SCAN+rVV10's, and it had no search of its own for other sites or paths.", "RPBE": "Converged in the same way at its own lattice constant (+1.1%), with a cutoff of 420 eV. Its points began at r²SCAN+rVV10's, and it had no search of its own for other sites or paths.", "search": "The learned potential PET-OMat-S v1.0.0 and then PET-OMAD-S v1.0.0, corrected to this case's 30 r²SCAN+rVV10 points, proposed the structures. From 26 unlike places it found 4 sites and traced 5 paths between sites, and 1 exchange with one surface atom, of which DFT followed the lowest if it came within about 0.6 eV of the hops. Every energy here is DFT's, but which sites a saddle joins, and the stability of each point in other directions, rest on that corrected potential. An exchange that DFT didn't follow can still end far below the adatom's lowest site.", "left_out": "The energies have no zero-point or thermal part, and no spin–orbit coupling. The cell is neutral, and the surface has no defects but those named."}, "known_errors": ["Against 5 measured barriers along steps, r²SCAN+rVV10's median error is 35% (0.27 eV), and against 10 measured Ehrlich–Schwoebel barriers it is 0.15 eV (120% of their mean size), with 0.68 eV the worst. PBEsol's are 39% and 136%, and RPBE's 30% and 98%. Always guessing the median measured value would err by 18% and 0.05 eV (44%), so both miss our marks. It was noticed afterwards that one measured descent probably counts from a trap at the step's brink. Counted so, r²SCAN+rVV10's median error falls to 0.10 eV (85%), which still misses. Real steps have kinks, at which descent can be easier. On flat faces, mostly of metals, r²SCAN+rVV10's barriers have a median error of 26% against 87 measurements, which misses our mark of 20%.", "Against 26 measured adsorption energies of metal atoms, nearly all on metals, r²SCAN+rVV10's median error is 26% (0.53 eV; always guessing the measured median gives 15%), and it binds too strongly in 21. That misses our mark of 10%.", "A harder search from other starts, begun on another potential, was made for 7 random cases of this sort (1 slower one had not ended, and may do worse). It changed none of 27 barriers by over 0.03 eV, and 1 more had a value in only one of the searches. Rearranged structures are only met by chance, and it met one over 0.1 eV below the usual search's lowest in none of those cases.", "In 4 random cases at steps, one more layer with a finer k-mesh and more vacuum changed barriers by a mean of 0.02 eV (4% of their mean size) and at most 0.05 eV, and adsorption energies by a mean of 0.01 eV (1% or less of their mean size) and at most 0.01 eV. It changed one case's Ehrlich–Schwoebel barriers by more, from +0.09 to -0.06 eV by a hop, and from -0.07 to -0.16 by exchange. Wider terraces weren't tried. "], "meanings": "An adsorption energy is from the clean slab and the free atom, and is negative where the atom binds. The terrace's hop runs along the step, between the first and second rows behind the edge's own. A barrier for descending counts from the lowest site at the brink, or from the terrace's if the brink has none. An Ehrlich–Schwoebel barrier is the descent's saddle less that of the terrace's hop. In an exchange the adatom takes the place of an atom of the edge, and pushes it out to the step's foot. Exchange on the terrace and along the foot isn't covered, though on some (100) faces it is the terrace's easier move.", "doubts": ["Some of these results are doubtful; see the notes after them."], "energies_eV": {"barrier for hopping on the terrace": {"r²SCAN+rVV10": 0.527, "PBEsol": 0.528, "RPBE": 0.464}, "barrier for hopping along the step's foot": {"r²SCAN+rVV10": 0.576, "PBEsol": 0.541, "RPBE": 0.468}, "barrier for descending by a hop": {"r²SCAN+rVV10": 0.868, "PBEsol": 0.853, "RPBE": 0.702}, "Ehrlich–Schwoebel barrier, by a hop": {"r²SCAN+rVV10": 0.523, "PBEsol": 0.5, "RPBE": 0.389}, "energy at the step's foot, from the terrace": {"r²SCAN+rVV10": -0.434, "PBEsol": -0.434, "RPBE": -0.295}, "adsorption energy at the step's foot": {"r²SCAN+rVV10": -5.185, "PBEsol": -5.885, "RPBE": -4.637}}, "agreement_between_methods": ["The barrier for hopping along the step's foot spans 0.108 eV among these 3 methods, or 20% of their mean size.", "The adsorption energy at the step's foot spans 1.248 eV among these 3 methods, or 24% of their mean size.", "They agree on the sign of each energy that more than one of them gives."], "rates_per_second": {"about": "At 25, 100, 250 and 400 °C, for crossing one copy of that saddle from the site that its barrier counts from, by transition-state theory with no tunnelling or recrossing. Every method takes r²SCAN+rVV10's prefactors, which treat the adatom alone, on a held slab, as a quantum harmonic oscillator. The prefactors haven't been checked against measurements, and an error of 0.1 eV in a barrier changes a rate 49-fold at 25 °C and 5.6-fold at 400 °C.", "hopping on the terrace": {"prefactor": "1.5e12, 1.5e12, 1.5e12, 1.5e12 (from vibrations of 1.5, 4.3 and 7.1 THz at the site, and 4.1 and 7.4 THz across the saddle)", "r²SCAN+rVV10": "1.9e3, 1.1e5, 1.3e7, 1.7e8", "PBEsol": "1.8e3, 1.1e5, 1.2e7, 1.7e8", "RPBE": "2.2e4, 8.1e5, 5.1e7, 5.1e8", "fastest_over_slowest": "12, 7.3, 4.1, 3"}, "hopping along the step's foot": {"prefactor": "4.2e12, 4.2e12, 4.2e12, 4.2e12 (from vibrations of 3.5, 3.9 and 6.5 THz at the site, and 3.2 and 6.6 THz across the saddle)", "r²SCAN+rVV10": "7.8e2, 7.0e4, 1.2e7, 2.0e8", "PBEsol": "3.0e3, 2.1e5, 2.6e7, 3.7e8", "RPBE": "5.2e4, 2.0e6, 1.3e8, 1.3e9", "fastest_over_slowest": "67, 29, 11, 6.4"}, "descending by a hop": {"prefactor": "1.6e12, 1.6e12, 1.6e12, 1.6e12 (from vibrations of 1.5, 4.2 and 7.0 THz at the site, and 3.8 and 7.3 THz across the saddle)", "r²SCAN+rVV10": "3.4e-3, 3.0e0, 6.9e3, 5.0e5", "PBEsol": "6.0e-3, 4.8e0, 9.6e3, 6.5e5", "RPBE": "2.1e0, 5.2e2, 2.7e5, 8.8e6", "fastest_over_slowest": "6.4e2, 1.7e2, 40, 17"}}, "sites_and_saddles_in_r²SCAN+rVV10": {"terrace site": {"nearest_neighbours_A": "1 W at 2.38, 1 W at 2.40, 1 W at 2.65", "distance_beyond_the_edge's_row_A": -3.62, "height_over_the_edge's_row_A": 1.86, "most_displaced_atom_of_the_slab": "W, by 0.06 Å", "adatom's_Bader_charge_e": -0.39, "adatom's_Hirshfeld_moment_muB": 0.01, "change_in_the_work_function_eV": -0.2, "atoms_around_the_adatom_A": "Ni 0.00 0.00 0.00; W -1.10 -1.46 -1.52; W 0.73 1.10 -2.00; W 1.67 -1.41 -1.49; W -2.01 1.06 -1.96; W -0.20 -0.62 -3.88; W -0.15 -3.91 -1.14; W 3.46 1.07 -2.01"}, "saddle on the terrace": {"energy_over_the_terrace_site_eV": 0.527, "nearest_neighbours_A": "2 W at 2.34", "distance_beyond_the_edge's_row_A": -3.77, "height_over_the_edge's_row_A": 1.95, "most_displaced_atom_of_the_slab": "W, by 0.06 Å", "adatom's_Bader_charge_e": -0.32, "adatom's_Hirshfeld_moment_muB": 0.0, "change_in_the_work_function_eV": -0.21, "adatom's_rough_share_of_the_motion_along_the_path": 0.97, "atoms_around_the_adatom_A": "Ni 0.00 0.00 0.00; W 0.48 -1.65 -1.59; W -0.51 0.95 -2.08; W 2.24 0.90 -2.04; W -2.26 -1.57 -1.57; W 3.21 -1.60 -1.59; W -3.22 0.92 -2.06"}, "site at the brink": {"energy_over_the_terrace_site_eV": 0.183, "nearest_neighbours_A": "1 W at 2.39, 1 W at 2.41, 1 W at 2.67", "distance_beyond_the_edge's_row_A": -1.31, "height_over_the_edge's_row_A": 1.83, "most_displaced_atom_of_the_slab": "W, by 0.06 Å", "adatom's_Bader_charge_e": -0.38, "adatom's_Hirshfeld_moment_muB": 0.03, "cell's_moment_muB": 0.06, "change_in_the_work_function_eV": -0.15, "atoms_around_the_adatom_A": "Ni 0.00 0.00 0.00; W 1.07 0.89 -1.93; W -0.80 -1.66 -1.56; W -1.68 0.84 -1.90; W 1.95 -1.58 -1.52; W 0.07 -0.87 -3.82; W 0.09 3.35 -2.42; W -3.50 -1.64 -1.56"}, "saddle of the descent by a hop": {"energy_over_the_terrace_site_eV": 1.05, "nearest_neighbours_A": "1 W at 2.35, 1 W at 2.37", "distance_beyond_the_edge's_row_A": 0.88, "height_over_the_edge's_row_A": 1.75, "most_displaced_atom_of_the_slab": "W, by 0.06 Å", "adatom's_Bader_charge_e": -0.35, "adatom's_Hirshfeld_moment_muB": 0.01, "cell's_moment_muB": 0.05, "change_in_the_work_function_eV": -0.16, "adatom's_rough_share_of_the_motion_along_the_path": 0.99, "atoms_around_the_adatom_A": "Ni 0.00 0.00 0.00; W 1.38 0.52 -1.83; W -1.39 0.52 -1.84; W 0.41 3.00 -2.28; W 0.35 -1.27 -3.61; W -0.53 1.28 -4.16"}, "site at the step's foot": {"energy_over_the_terrace_site_eV": -0.434, "nearest_neighbours_A": "1 W at 2.35, 1 W at 2.53, 1 W at 2.59, 1 W at 2.66", "distance_beyond_the_edge's_row_A": 2.47, "height_over_the_edge's_row_A": -0.28, "most_displaced_atom_of_the_slab": "W, by 0.08 Å", "adatom's_Bader_charge_e": -0.42, "adatom's_Hirshfeld_moment_muB": 0.01, "change_in_the_work_function_eV": -0.02, "atoms_around_the_adatom_A": "Ni 0.00 0.00 0.00; W 1.07 0.69 -1.97; W -0.80 -1.88 -1.50; W -0.75 2.47 -0.17; W -1.73 0.66 -1.91; W 1.95 -1.84 -1.52; W 2.01 2.44 -0.19; W 0.09 -1.00 -3.90; W 0.11 3.22 -2.46"}, "saddle along the step's foot": {"energy_over_the_terrace_site_eV": 0.142, "nearest_neighbours_A": "1 W at 2.35, 1 W at 2.54, 1 W at 2.56", "distance_beyond_the_edge's_row_A": 2.54, "height_over_the_edge's_row_A": -0.1, "most_displaced_atom_of_the_slab": "W, by 0.08 Å", "adatom's_Bader_charge_e": -0.31, "adatom's_Hirshfeld_moment_muB": 0.01, "change_in_the_work_function_eV": -0.04, "adatom's_rough_share_of_the_motion_along_the_path": 0.96, "atoms_around_the_adatom_A": "Ni 0.00 0.00 0.00; W -0.49 0.71 -2.18; W 0.48 -1.83 -1.70; W 0.56 2.47 -0.38; W 2.29 0.69 -2.11; W -2.19 2.47 -0.38; W -2.25 -1.82 -1.71; W -3.21 0.70 -2.12; W 3.22 -1.83 -1.74; W 3.27 2.51 -0.37"}}, "clean_surface": {"work_function_eV": {"r²SCAN+rVV10": 4.75, "PBEsol": 4.71, "RPBE": 4.47}, "largest_Hirshfeld_moment_of_an_atom_muB": {"r²SCAN+rVV10": 0.26, "PBEsol": 0.0, "RPBE": 0.0}}, "free_atom": {"moment_muB": {"r²SCAN+rVV10": 2.0, "PBEsol": 2.0, "RPBE": 2.0}}, "notes_on_the_results": {"doubts": ["The clean slab is magnetic in r²SCAN+rVV10 (up to 0.26 μB on an atom), but not in PBEsol and RPBE. That magnetism may be an error of the functional, which its values then carry."]}, "run_times": ["r²SCAN+rVV10 relaxation of a bulk metal in the DFT code (1 atoms): 9 s on 8 vCPUs (AMD EPYC).", "r²SCAN+rVV10 relaxation of a clean slab (80 atoms): 2,432 s on 16 vCPUs (AMD EPYC).", "search for sites and paths on the learned potential PET-OMat-S v1.0.0 (81 atoms): 142 s on 8 vCPUs (AMD EPYC).", "r²SCAN+rVV10 single points that steer the search in the DFT code, 7 runs (81 atoms): 1,139 to 3,307 s each on 16 vCPUs (AMD EPYC, Intel Xeon, Intel Xeon 6975P-C).", "search for sites and paths on the learned potential PET-OMAD-S v1.0.0, corrected to the DFT points so far, 3 runs (81 atoms): 150 to 311 s each on 8 vCPUs (AMD EPYC, Intel Xeon).", "r²SCAN+rVV10 points that settle a minimum, and its search for lower states, in the DFT code, 3 runs (81 atoms): 4,224 to 4,736 s each on 16 vCPUs (AMD EPYC 9755, Intel Xeon 6975P-C).", "r²SCAN+rVV10 points that settle a saddle, and its search for lower states, in the DFT code, 2 runs (81 atoms): 6,571 to 16,489 s each on 16 vCPUs (Intel Xeon).", "convergence of a site or saddle in the DFT code, with no result as it ran out of memory: 3,003 s on 16 vCPUs (Intel Xeon).", "r²SCAN+rVV10 points that settle a saddle, and its search for lower states, in the DFT code (81 atoms): 1,891 s on 32 vCPUs (Intel Xeon).", "r²SCAN+rVV10 single point of a clean slab, with the search for lower states, in the DFT code (80 atoms): 4,054 s on 16 vCPUs (AMD EPYC).", "r²SCAN+rVV10 states of a free atom in the DFT code (1 atoms): 150 s on 8 vCPUs (AMD EPYC).", "r²SCAN+rVV10 single points for the adatom's vibrations in the DFT code, 6 runs (81 atoms): 1,103 to 2,209 s each on 16 vCPUs (AMD EPYC, AMD EPYC 9755, Intel Xeon 6975P-C).", "PBEsol relaxation of a bulk metal in the DFT code (1 atoms): 8 s on 8 vCPUs (AMD EPYC).", "PBEsol relaxation of a clean slab, 2 runs (80 atoms): 50 to 360 s each on 16 vCPUs (AMD EPYC).", "PBEsol single point of a clean slab, with the search for lower states, in the DFT code (80 atoms): 309 s on 16 vCPUs (AMD EPYC).", "PBEsol states of a free atom in the DFT code (1 atoms): 58 s on 8 vCPUs (AMD EPYC).", "PBEsol points that settle a minimum, and its search for lower states, in the DFT code, 3 runs (81 atoms): 366 to 720 s each on 16 vCPUs (AMD EPYC, Intel Xeon).", "PBEsol points that settle a saddle, and its search for lower states, in the DFT code, 3 runs (81 atoms): 474 to 896 s each on 16 vCPUs (AMD EPYC, Intel Xeon).", "RPBE relaxation of a bulk metal in the DFT code (1 atoms): 7 s on 8 vCPUs (AMD EPYC).", "RPBE relaxation of a clean slab, 2 runs (80 atoms): 54 to 325 s each on 16 vCPUs (AMD EPYC).", "RPBE single point of a clean slab, with the search for lower states, in the DFT code (80 atoms): 349 s on 16 vCPUs (AMD EPYC).", "RPBE states of a free atom in the DFT code (1 atoms): 18 s on 8 vCPUs (AMD EPYC).", "RPBE points that settle a minimum, and its search for lower states, in the DFT code, 3 runs (81 atoms): 492 to 1,502 s each on 16 vCPUs (AMD EPYC, Intel Xeon).", "RPBE points that settle a saddle, and its search for lower states, in the DFT code, 3 runs (81 atoms): 651 to 925 s each on 16 vCPUs (AMD EPYC)."]}